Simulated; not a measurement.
{"formula": "Mg2AgGe", "space_group": "P4/mmm", "property": "orbital make-up of the electronic states", "method": {"name": "r²SCAN, with Löwdin's projections of the states", "program": "our DFT code", "known_error": "In our tests on 61 crystals, our DFT code and VASP agreed within 0.05 eV on a centre and 1 point on a share nine times in ten, but another choice of orbitals often changes a share by 10 to 60% of itself, and typically moves a centre by 0.1 eV, or by 0.3 for an early metal's d and 0.7 for a metal's p."}, "notes": ["Our DFT code projects the states on free atoms' orbitals, made orthogonal by Löwdin's method, and our own script averages over energy, so counts and shares are approximate.", "A shell's centre is the mean energy of the middle 80% of its filled states, over all its element's atoms, and its marks are the means around their 10% and 90% points. Its count includes its share of the bonds, so a formally empty shell has one too.", "Energies are from the Fermi level, and states are counted down to −12 eV, or −17 for Ge 4s and Ge 4p. A shell may have gaps between its marks, so its centre is a mean and needn't be a level. Weight in a distant band can pull a mark far out, and the centre too.", "Densities of states are of both spins, and are converged to about 5%, except beside narrow peaks and in dips. Those at the Fermi level are averaged over about 0.1 eV, so beside a steep edge they take in its tail."], "caution": "Some of these results are doubtful; see the notes after them.", "structure": {"cell": {"a": 3.359, "c": 6.551}, "sites": [["Mg", "2g", 0, 0, 0.2475], ["Ag", "1c", 0.5, 0.5, 0], ["Ge", "1d", 0.5, 0.5, 0.5]], "relaxed_in": "r²SCAN", "starting_structure": "a calculated one from the Alexandria database"}, "values": {"filled_shells": {"Ag 4d": {"electrons_per_atom": 9.9, "centre_eV": -5.54, "lower_mark_eV": -6.1, "upper_mark_eV": -4.8}, "Ge 4s": {"electrons_per_atom": 1.8, "centre_eV": -8.34, "lower_mark_eV": -10.6, "upper_mark_eV": -2.8}, "Ge 4p": {"electrons_per_atom": 3.6, "centre_eV": -3.07, "lower_mark_eV": -6.4, "upper_mark_eV": -0.7}}, "states_at_the_fermi_level_per_eV_per_atom": 0.28, "mean_states_per_eV_per_atom_in_ranges_from_the_fermi_level": {"−1.5 to 0 eV": 0.29, "−0.3 to 0 eV": 0.28, "0 to 0.3 eV": 0.29, "0 to 1.5 eV": 0.33}, "shares_at_the_fermi_level_percent": {"Ge 4p": 40, "Ge 4s": 5, "Ag 4d": 2, "the rest": 53}, "states_at_the_fermi_level_per_eV_per_atom_of_its_element": {"Ag 4d": 0.027, "Ge 4s": 0.052, "Ge 4p": 0.44}}, "ground_state": {"method": "r²SCAN", "program": "our DFT code", "energy_above_hull_meV_per_atom": 149, "magnetic_order": "none"}, "notes_on_the_results": {"notes": ["Within 1.5 eV of the Fermi level the density of states, per eV and atom and averaged over about 0.1 eV, is highest (0.37) at +0.50 eV. Within 1.5 eV of the Fermi level it is lowest (0.28) at +0.05 eV.", "The rest of the states lies in shells that aren't named, such as most elements' outer s, or in no orbital, as between the atoms. At the Fermi level it is so large that the named shells are a poor description. Most metals' empty p shells aren't projected on, so their neighbours' counts and shares take in part of that weight."]}, "run_times": {"this_property": ["Our DFT code, r²SCAN single point with density of states (4 atoms, 726 k-points, 4,000-point k-mesh for the density of states): 15 s on 4 vCPUs (AMD EPYC)."]}}